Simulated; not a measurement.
{"formula": "Nb2SiC", "space_group": "P6_3/mmc", "property": "Bader charges", "method": {"name": "r²SCAN, with Bader's analysis of the density", "program": "our DFT code", "known_error": "In our tests on over 100 crystals, our DFT code's and VASP's mean charges of an element differed by 0.01 e in the median, and by about 0.3 e at most, in perchlorates, where our DFT code's match a calculation with all the electrons."}, "notes": ["A Bader charge is not an oxidation state: in a salt it's usually smaller, and in an alloy it also counts how the atoms share the space.", "Our own script averages the atoms' charges, and gives any maximum of the density on a bond between two like atoms of a non-metal or metalloid to those atoms.", "Electrons between the atoms, as in an electride, count as an atom's unless the density has a maximum there."], "values": {"mean_charges_e": {"Nb": 1.35, "Si": -0.89, "C": -1.82}, "mean_basin_volumes_Å3": {"Nb": 12.8, "Si": 18.5, "C": 11.5}}, "structure": {"cell": {"a": 3.229, "c": 12.333}, "sites": [["Nb", "4f", "1/3", "2/3", 0.597], ["Si", "2c", "1/3", "2/3", 0.25], ["C", "2a", 0, 0, 0]], "relaxed_in": "r²SCAN", "starting_structure": "a calculated one from the Open Quantum Materials Database"}, "ground_state": {"method": "r²SCAN", "program": "our DFT code", "energy_above_hull_meV_per_atom": 65, "magnetic_order": "none"}, "run_times": {"this_property": ["Our DFT code, r²SCAN single point with Bader charges (8 atoms, 900 k-points): 16 s on 4 vCPUs (AMD EPYC)."]}}